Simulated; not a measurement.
{"formula": "K2CuNbS4", "space_group": "Fddd", "property": "relaxed structure and ground state", "method": {"name": "SCAN", "program": "VASP 6.6.1", "in_general": "The crystal is relaxed with density functional theory in VASP, a plane-wave PAW code, using SCAN, a meta-GGA functional, with spin. DFT starts from a learned potential's guess (PET-MAD or PET-OMat) where that lies near the starting structure, and from the starting structure too where the guess goes far. A few collinear magnetic orders are tried wherever a moment survives, and the relaxation keeps the starting symmetry unless such an order lowers it. All this is at 0 K, for perfectly ordered crystals, without zero-point energy, spin–orbit coupling, a Hubbard U or long-range dispersion forces. VASP gives the energies, forces and stresses, and our own optimiser moves the atoms and the cell, with the stress corrected for the finite cutoff."}, "structure": {"origin_choice": 2, "cell": {"a": 5.516, "b": 13.118, "c": 23.123}, "sites": [["K", "16g", 0.125, 0.125, 0.4463], ["Cu", "8a", 0.125, 0.125, 0.125], ["Nb", "8b", 0.125, 0.125, 0.625], ["S", "32h", 0.1201, 0.2744, 0.9306]], "relaxed_in": "SCAN", "starting_structure": "a measured one from the Crystallography Open Database", "before_relaxation": {"space_group": "Fddd", "origin_choice": 2, "cell": {"a": 5.585, "b": 13.132, "c": 23.126}, "sites": [["K", "16g", 0.125, 0.125, 0.4465], ["Cu", "8a", 0.125, 0.125, 0.125], ["Nb", "8b", 0.125, 0.125, 0.625], ["S", "32h", 0.1139, 0.274, 0.931]]}}, "values": {"volume_Å3_per_atom": 26.14, "density_g_per_cm3": 2.88, "formation_energy_eV_per_atom": -1.237, "band_gap_eV": 2.23, "least_direct_gap_eV": 2.43, "magnetic_order": "none"}, "measured": ["Measured at an unlisted temperature: a = 5.585 Å, b = 13.132 Å and c = 23.126 Å (Zeitschrift für Kristallographie 211, 931, 1996; COD 8103944). The relaxed volume is 1.4% smaller. In the measured cell, the relaxed fractional coordinates put every atom within 0.04 Å of its measured place."], "notes_on_the_results": {"notes": ["Relaxed K₂CuNbS₄: space group Fddd, 16 atoms in the primitive cell, 26.14 Å³ per atom, 2.88 g/cm³", "Neighbours: K has 8 S at 3.38 to 3.53 Å. Cu has 4 S at 2.32 Å and 2 Nb at 2.76 Å [CuS₄ tetrahedron, angles 105 to 113°]. Nb has 4 S at 2.28 Å and 2 Cu at 2.76 Å [NbS₄ tetrahedron]. S has 1 Nb at 2.28 Å, 1 Cu at 2.32 Å (Nb–S–Cu 74°) and 4 K at 3.38 to 3.53 Å. The shortest K–Cu distance is 3.92 Å and K–Nb 3.92 Å.", "Formation energy: −1.237 eV per atom, from bcc K (space group Im-3m), fcc Cu (space group Fm-3m), bcc Nb (space group Im-3m) and orthorhombic S₈ (space group Fddd).", "Magnetism: no moments survive from a start with parallel spins.", "Band gap (SCAN): 2.23 eV, indirect, from a point near k = (0.47, 0, 0) to a point near k = (0, 0, 0.67). The least direct gap is 2.43 eV, at a point near k = (0.47, 0, 0). Here k is in the reciprocal axes of the conventional cell."]}, "run_times": {"this_calculation": ["VASP, SCAN single point (16 atoms, 15 k-points, spin-polarised, light settings): 16 min on 4 vCPUs (AMD EPYC).", "VASP, SCAN single point (16 atoms, 81 k-points): 10 min on 16 vCPUs (AMD EPYC).", "The learned potential PET-OMat, finite-difference Hessian to precondition DFT's relaxation (16 atoms): 11 s on 4 vCPUs (Intel Xeon).", "VASP, SCAN relaxation (16 atoms, 15 k-points, 3 steps): 11 min on 16 vCPUs (AMD EPYC).", "VASP, SCAN single point with band energies (16 atoms, 20 k-points, bands at 92 k-points): 22 min on 16 vCPUs (AMD EPYC).", "Together these used 13 vCPU-hours."]}}